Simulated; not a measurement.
{"material": "amorphous As₄₄S₂₉Se₂₇", "family": "infrared chalcogenide glasses", "design": {"base": "As", "second": "Se", "second_percent": 27, "third": "S", "third_percent": 29, "fourth": null, "fourth_percent": 0}, "nominal_atomic_percent": {"As": 44.0, "S": 29.0, "Se": 27.0}, "method": "One cell of this glass, which learned potentials quenched from the melt and DFT then relaxed. One cell's values scatter about the glass's. The melts were cooled under a load, which was chosen to bring six trial glasses near their measured densities. So fast a quench leaves more disorder than a real glass has, and the composition may really crystallise or unmix. VASP then calculated the cells in r²SCAN+rVV10 at one k-point, without spin. A cell counts as relaxed if no force is over 0.15 eV/Å. A learned potential proposes how the ions follow a strain or a field, and directions in which it slides are pinned. That can leave one cell's modulus a fifth too high. The moduli are Voigt's averages, an upper bound. Neighbours are counted within 0.4 Å of the sum of their covalent radii but not across four-membered rings, and their means are over the atoms. The mean bond length averages each kind of bond's median. The formation energy is from the elements' crystals and molecules, whose runs had their own cutoff and k-meshes, with no correction. The electrons' responses are plain r²SCAN's. The spectrum is of independent electrons on a finer mesh, with the empty bands raised by HSE06's shift. Tauc's line is fitted where α is 100,000 to 400,000 per cm. The index is at 1550 nm, from that spectrum alone. The index leaves out the defects' absorption, below the Tauc gap or under 0.25 eV in r²SCAN. A nearly gapless cell's index can be a fifth from the others'.", "check_against_measurements": {"summary": "Against measurements on chalcogenide films and glasses, this method's mean error, and its root-mean-square error in a change, were: density 3% low and 4% (32 cases, and 1 with no value); Young's modulus 14% low and 20% (32 cases); index 7% high and 11% (18 cases); dielectric constant κ 4% high and 24% (8 cases, and 2 with no value); Tauc gap 22% low and 29% (27 cases). Over amorphous materials of all sorts, they were 1% high and 2% for 50 bond lengths, and 1% high and 13% for 53 coordination numbers. Between like materials the Tauc gap did no better than predicting no change. There were too few cases to judge dielectric constant κ. No formation energy or thermal conductivity was compared.", "properties": {"density": {"bar": "met", "least_change_taken_as_resolved": "10%"}, "Young's modulus": {"bar": "missed, with an error in a change of 20%, against a bar of 13% and 44% for predicting no change", "least_change_taken_as_resolved": "22%"}, "refractive index": {"bar": "missed, with an error in a change of 11%, against a bar of 3.5% and 22% for predicting no change", "least_change_taken_as_resolved": "13%"}, "mean bond length": {"bar": "missed, with an error in a change of 2.7% among films, against a bar of 2% and 22% for predicting no change", "least_change_taken_as_resolved": "4%"}, "mean coordination number": {"bar": "missed, with an error in a change of 13% (15% among films), against a bar of 10% and 69% for predicting no change", "least_change_taken_as_resolved": "17%"}}, "failed": {"Tauc gap, between like materials": "an error in a change of 29%, against a bar of 9% and 24% for predicting no change"}}, "atoms_in_the_cell": {"As": 44, "S": 29, "Se": 27}, "density_g_per_cm3": 3.792, "youngs_modulus_gpa": 13.717, "mean_coordination": 2.44, "mean_bond_length_angstrom": 2.368, "formation_energy_ev_per_atom": -0.041, "bulk_modulus_gpa": 11.027, "shear_modulus_gpa": 5.306, "failures": [], "structure_from_the_learned_potential": {"cubic_cell_side_angstrom": 14.069, "positions_angstrom": {"As": [[2.39, 0.794, 12.389], [13.822, 8.805, 12.695], [9.608, 13.968, 4.748], [12.62, 7.071, 3.284], [7.999, 5.827, 8.64], [4.588, 11.941, 10.763], [9.057, 5.568, 12.243], [5.139, 7.617, 7.658], [1.823, 7.178, 1.535], [12.012, 2.052, 0.87], [10.613, 8.233, 2.297], [0.944, 11.745, 12.264], [7.138, 11.409, 0.946], [11.563, 9.541, 8.702], [1.319, 0.195, 4.691], [3.786, 8.518, 9.576], [0.119, 11.321, 7.132], [6.495, 10.505, 11.613], [4.838, 3.299, 5.076], [3.547, 4.712, 7.777], [12.207, 1.866, 11.473], [1.234, 1.723, 1.377], [0.929, 2.804, 9.396], [4.781, 1.277, 10.087], [6.25, 5.54, 0.976], [10.943, 0.311, 8.799], [9.173, 14.063, 13.888], [6.264, 10.015, 4.081], [11.232, 12.178, 11.746], [1.707, 3.654, 6.426], [7.11, 2.414, 9.952], [3.717, 6.551, 4.256], [4.607, 9.294, 0.959], [10.866, 7.865, 13.901], [10.264, 5.092, 3.967], [8.178, 10.854, 9.748], [6.189, 0.348, 6.107], [6.579, 2.856, 13.616], [3.024, 4.292, 14.044], [8.933, 2.478, 7.164], [6.506, 9.612, 7.256], [11.761, 12.594, 4.644], [3.539, 12.277, 5.861], [10.913, 10.4, 5.446]], "S": [[12.106, 4.972, 2.645], [13.933, 7.337, 0.366], [13.394, 10.759, 9.239], [8.746, 4.712, 6.81], [6.532, 4.603, 9.861], [1.938, 12.101, 4.257], [8.08, 2.338, 11.994], [9.095, 6.699, 2.856], [3.834, 10.697, 9.005], [4.724, 0.951, 12.286], [7.536, 8.723, 5.434], [10.419, 11.092, 7.549], [2.076, 14.045, 10.416], [2.515, 9.315, 1.873], [7.131, 13.666, 0.7], [5.579, 5.455, 4.98], [5.025, 3.059, 7.324], [4.933, 11.464, 1.544], [5.861, 4.911, 12.896], [5.808, 13.345, 9.477], [12.989, 13.148, 6.466], [13.381, 1.49, 2.569], [5.972, 8.359, 2.54], [5.206, 13.127, 4.549], [2.617, 0.188, 6.566], [1.082, 4.017, 1.128], [8.019, 8.866, 8.756], [12.937, 0.423, 9.898], [3.101, 6.577, 13.835]], "Se": [[2.888, 4.128, 10.008], [13.136, 9.563, 5.846], [8.271, 13.243, 6.653], [10.271, 9.974, 10.833], [2.829, 1.349, 3.14], [10.708, 1.886, 5.596], [11.253, 5.582, 13.27], [10.059, 11.803, 13.833], [6.894, 2.072, 4.534], [12.832, 0.402, 13.314], [9.611, 13.642, 10.732], [3.572, 8.306, 5.984], [4.473, 4.115, 1.914], [10.5, 2.664, 9.012], [10.114, 0.947, 1.858], [11.499, 6.608, 5.394], [2.33, 12.857, 13.829], [8.53, 7.729, 13.283], [13.992, 3.498, 11.445], [1.689, 5.266, 4.656], [2.014, 9.542, 12.212], [13.38, 10.827, 13.886], [8.176, 11.178, 3.122], [10.001, 5.945, 10.017], [8.103, 4.006, 1.101], [13.99, 4.404, 7.823], [5.507, 8.387, 11.304]]}}, "structure_relaxed_by_dft": {"cubic_cell_side_angstrom": 14.068, "positions_angstrom": {"As": [[2.279, 0.733, 12.26], [13.91, 8.567, 12.56], [9.591, 13.918, 4.708], [12.595, 6.826, 3.296], [7.987, 5.808, 8.623], [4.61, 11.959, 10.78], [9.073, 5.581, 12.283], [5.158, 7.615, 7.633], [1.808, 7.217, 1.607], [12.12, 1.999, 0.824], [10.65, 8.16, 2.387], [1.019, 11.632, 12.148], [7.045, 11.572, 0.91], [11.559, 9.557, 8.701], [1.4, 0.234, 4.691], [3.855, 8.493, 9.635], [0.083, 11.363, 7.121], [6.549, 10.558, 11.64], [4.852, 3.38, 5.031], [3.568, 4.773, 7.82], [12.14, 1.812, 11.493], [1.337, 1.778, 1.342], [0.817, 2.87, 9.334], [4.683, 1.305, 9.993], [6.337, 5.479, 1.051], [10.827, 0.244, 8.845], [9.208, 0.079, 13.976], [6.361, 10.053, 4.019], [11.166, 12.167, 11.765], [1.697, 3.727, 6.464], [7.034, 2.441, 9.916], [3.789, 6.605, 4.243], [4.509, 9.427, 1.027], [10.892, 7.881, 13.963], [10.1, 5.045, 4.042], [8.209, 10.877, 9.743], [6.213, 0.412, 6.141], [6.592, 2.871, 13.568], [3.069, 4.36, 0.016], [8.925, 2.439, 7.115], [6.51, 9.621, 7.236], [11.736, 12.541, 4.622], [3.553, 12.344, 5.973], [10.885, 10.329, 5.42]], "S": [[11.873, 4.794, 2.644], [13.945, 7.294, 0.387], [13.292, 10.884, 9.24], [8.669, 4.677, 6.783], [6.467, 4.637, 9.833], [1.953, 12.086, 4.379], [8.086, 2.388, 11.925], [9.018, 6.754, 2.949], [3.896, 10.652, 9.043], [4.606, 1.111, 12.22], [7.595, 8.77, 5.423], [10.345, 11.036, 7.498], [2.13, 13.94, 10.282], [2.459, 9.361, 2.035], [7.158, 13.843, 0.837], [5.664, 5.537, 4.919], [5.036, 3.12, 7.277], [4.891, 11.58, 1.695], [5.925, 4.999, 12.93], [5.802, 13.369, 9.467], [12.875, 13.132, 6.491], [13.505, 1.441, 2.521], [5.957, 8.405, 2.487], [5.207, 13.181, 4.606], [2.659, 0.289, 6.588], [1.145, 4.068, 1.216], [7.942, 8.854, 8.798], [12.838, 0.365, 9.905], [3.205, 6.656, 13.986]], "Se": [[2.849, 4.103, 9.99], [13.14, 9.556, 5.867], [8.27, 13.261, 6.644], [10.23, 9.944, 10.858], [2.932, 1.227, 3.085], [10.707, 1.87, 5.521], [11.327, 5.641, 13.177], [10.006, 11.845, 13.882], [6.91, 2.116, 4.538], [12.878, 0.329, 13.283], [9.48, 13.624, 10.815], [3.576, 8.33, 5.975], [4.575, 3.929, 1.877], [10.438, 2.606, 9.013], [10.255, 0.947, 1.942], [11.509, 6.439, 5.441], [2.321, 12.787, 13.742], [8.551, 7.737, 13.372], [13.862, 3.52, 11.385], [1.842, 5.147, 4.559], [2.088, 9.437, 12.288], [13.234, 10.674, 13.502], [8.294, 11.074, 2.956], [9.964, 5.939, 10.023], [8.194, 3.943, 1.08], [13.967, 4.55, 7.82], [5.599, 8.427, 11.377]]}}, "run_times": ["melt and quench on a learned NEP in LAMMPS, and an anneal on PET-MAD-S 1.6, 6 runs (100 atoms): 1,278 to 1,397 s each on 4 vCPUs (AMD EPYC).", "r²SCAN+rVV10 relaxation in VASP, 6 runs (100 atoms): 440 to 1,871 s each on 16 vCPUs (AMD EPYC).", "r²SCAN response to a field in VASP, 4 runs (100 atoms): 2,127 to 4,298 s each on 16 vCPUs (AMD EPYC).", "r²SCAN+rVV10 force constants in VASP, 4 runs (100 atoms): 480 to 1,242 s each on 16 vCPUs (AMD EPYC).", "r²SCAN+rVV10 elastic constants in VASP, 6 runs (100 atoms): 810 to 1,614 s each on 16 vCPUs (AMD EPYC, Intel Xeon).", "HSE06 levels in VASP, 4 runs (100 atoms): 193 to 227 s each on 16 vCPUs (AMD EPYC).", "r²SCAN optical spectrum in VASP, 4 runs (100 atoms): 575 to 827 s each on 16 vCPUs (AMD EPYC)."]}